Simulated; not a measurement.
{"property": "adsorption energy", "adsorbate": "NO", "adsorbate_name": "nitric oxide", "adsorbate_formula": "NO", "surface": "bare RuAl(110)", "series": ["Adsorption of light diatomic gases on bare RuAl(110), changing the molecule", "Adsorption of NO on bare silicides and aluminides, changing the compound"], "definition": "The energy of the slab with one adsorbate, less those of the relaxed clean slab and the free adsorbate, so that a negative one means binding. It has no zero-point, thermal or spin–orbit term.", "method": "Plane-wave PAW DFT, with a dipole correction and Gaussian smearing of 0.2 eV, extrapolated to none. r²SCAN+rVV10 relaxed the slabs at a cutoff of 570 eV with a shifted 2×2 mesh, and their energies are single points with a Γ-centred 3×3 mesh. rev-vdW-DF2, vdW-DF2 and RPBE each relaxed the lowest structure and its references again, with no search of its own (so a looser form may be lower in it) and with the slab scaled to its own lattice, at 510 eV (570 for vdW-DF2). The free adsorbate is in a box, at Γ with 0.01 eV of smearing. The DFT code's cutoffs are the middle of a smooth edge, and its single points have its search for lower electronic states. Its runs with the adsorbate are spin-polarised, with a free moment.", "slab": "The slab was cut from the bulk crystal, with 4 atomic layers. The lowest 2 are held at the bulk's places. Its cell has 32 Ru and 32 Al, and one adsorbate on one side, which is 1.00 per nm².", "search": "The learned potential PET-MAD with D3 and another learned potential proposed poses from 208 starts and 24 further moves. DFT took a few steps in 11 trials, and went on to relax 5. The search was for the whole molecule, and didn't look for its reactions, whose products may lie much lower. Starts were put in contact, so a barrier may lie between the gas and a structure here.", "known_errors": "Against 21 measured energies of atoms, CH₃, CO and NO on late transition metals, most at a higher coverage than ours, r²SCAN+rVV10 failed our check. It missed them by 0.55 eV on average (23% of their mean), always binding too strongly, and changes between like cases by 0.14 eV (38%). The other methods' errors in the energies were 20% in rev-vdW-DF2, 8% in vdW-DF2 and 8% in RPBE. For CO and NO alone r²SCAN+rVV10's error was 51%, and it put CO on another site on 4 of 5 metals where it is measured on top. Against the RPA on its own structures, on Cu, Ru, Mo and TiN, r²SCAN+rVV10 bound molecules more strongly by 0.42 eV on average (44%, in 38 cases), and atoms and radicals by 0.45 eV (12%, in 17). rev-vdW-DF2 did so by 21% and 13%. In 70 random cases, two searches that were at least as thorough as this one differed by over 0.05 eV in five (by up to 1.2 eV, or about 50%), and in a sixth only one of them found a minimum with the molecule whole. So a lower structure is missed in a few per cent or more. In 25 cases, 1.3 to 2 times the area moved the energy by 0.02 eV on average (1%), and 0.19 at most. On ten metallic faces two more held layers moved CO's and O's energies by 0.06 eV on average (2%), and by 0.13 at most.", "notes": ["Relaxed again without the adsorbate, the slab ended magnetic, and 0.08 eV below its first state in r²SCAN+rVV10, and the energies count from that lower one."], "adsorption_energy_eV": {"r²SCAN+rVV10": -2.84, "rev-vdW-DF2": -2.86, "vdW-DF2": -2.36, "RPBE": -2.46}, "agreement": "The 4 functionals agree on the sign. They span 0.50 eV, or 18% of r²SCAN+rVV10's value.", "lower_product_from_another_start": {"about": "So in r²SCAN+rVV10 the whole adsorbate is at best metastable. The barrier to this wasn't calculated and may be high, and other products may lie lower.", "binding": "It is split into N (bonded to the surface's Al and Ru) and O (bonded to the surface's Al and Ru). Within the adsorbate 1 N–O bond opened.", "energy_from_the_same_zero_eV": {"r²SCAN+rVV10": -5.08, "rev-vdW-DF2": -4.9, "vdW-DF2": -4.53, "RPBE": -4.03}}, "log10_of_the_desorption_rate_per_s": {"about": "Only an estimate, which takes the binding energy for the barrier. Its prefactor of 1e15 per second is assumed, and could be off by two or three powers of ten. Each 0.1 eV of error in the energy is about another, and r²SCAN+rVV10 mostly binds too strongly, so the true rate is probably higher, and may lie outside the range. A reaction may come first.", "150 °C": {"r²SCAN+rVV10": -19, "range_over_the_functionals": [-19, -13]}, "300 °C": {"r²SCAN+rVV10": -10, "range_over_the_functionals": [-10, -6]}}, "in_r²SCAN+rVV10": {"geometry": {"about": "A bond here is a distance within 0.4 Å of the sum of two covalent radii, or 0.3 Å with H.", "binding": "Its N is bonded to 1 Ru of the surface.", "bonds_to_the_surface": {"adsorbate N to surface Ru": {"ang": [1.76], "bond_index_ICOBI": [1.23]}}, "height_of_its_lowest_N_over_the_outermost_Al_and_Ru_ang": 2.05, "its_most_changed_bonds_free_and_adsorbed_ang": {"N–O": [[1.146, 1.159]]}, "largest_move_in_the_slab_but_for_H_ang": {"Ru": 0.3}, "shortest_distance_to_its_periodic_images_ang": 10.31}, "parts_of_the_energy_eV": {"straining_the_slab": 0.29, "straining_the_adsorbate": 0.01, "joining_the_two_in_those_shapes": -3.14}, "rVV10's_term_within_the_whole_eV": -0.12, "bader_charges_e": {"net_on_the_adsorbate's_atoms": -0.34, "at_its_closest_bonds_before_and_after": {"adsorbate N": [0.45, 0.07], "surface Ru": [-1.82, -1.14]}}, "dipole_of_the_free_adsorbate_debye": 0.18, "work_function_clean_and_covered_eV": [4.83, 4.88], "d_band_centre_of_the_clean_site_from_the_fermi_level_eV": {"Ru": -0.92}, "moments_muB": {"free_adsorbate": 1.0, "clean_slab": 0.11, "slab_with_the_adsorbate": 0.63, "of_which_on_the_adsorbate_by_hirshfeld": 0.0, "largest_on_an_atom_of_the_slab": {"Ru": 0.3}}, "vibrations": {"about": "Harmonic and unscaled. The slab is fixed. Modes against the surface are rough, and those under 100 cm⁻¹ aren't listed.", "free_per_cm": [1957], "adsorbed_per_cm": [1828, 520, 444, 382], "change_of_zero_point_energy_on_adsorption_eV": 0.08}, "other_relaxed_structures": [{"binding": "Its N is bonded to 2 Ru of the surface.", "closest_bonds": ["adsorbate N to surface Ru, 1.95 Å", "adsorbate N to surface Ru, 1.95 Å"], "moment_muB": 1.81, "energy_from_the_same_zero_eV": -2.75}, {"binding": "Its N is bonded to 2 Ru of the surface; its O is bonded to 1 Al and 1 Ru of the surface.", "closest_bonds": ["adsorbate N to surface Ru, 1.92 Å", "adsorbate N to surface Ru, 1.95 Å"], "moment_muB": 1.61, "energy_from_the_same_zero_eV": -2.75}], "structure": {"about": "In Å, from the slab's nearest atom, with z along the outward normal.", "cell_ang": [[11.907, 0.0, 0.0], [-5.954, 8.42, 0.0], [0.0, 0.0, 23.0]], "adsorbate": ["N 0.00 0.00 1.76", "O 0.00 0.00 2.91"], "nearest_atoms_of_the_slab": ["Ru 0.00 0.00 0.00", "Al 1.50 2.11 -0.32", "Al -1.50 2.11 -0.32", "Al 1.50 -2.11 -0.32", "Al -1.50 -2.11 -0.32", "Ru 2.99 0.00 -0.32", "Ru -2.99 0.00 -0.32", "Al 1.48 0.00 -2.39", "Al -1.48 0.00 -2.39", "Ru 0.00 2.10 -2.38"]}}, "as_the_other_functionals_relaxed_it": {"rev-vdW-DF2": {"lattice_longer_by_percent": 0.5, "bond_from_its_N_to_Ru_ang": 1.77}, "vdW-DF2": {"lattice_longer_by_percent": 2.7, "bond_from_its_N_to_Ru_ang": 1.8}, "RPBE": {"lattice_longer_by_percent": 1.5, "bond_from_its_N_to_Ru_ang": 1.77}}, "orbital_levels_from_the_vacuum_eV": {"about": "An empty level within 1.2 eV of the vacuum is left out.", "r²SCAN+rVV10": {"free_adsorbate": {"highest_filled": -4.91, "lowest_empty": -3.91}}}, "runs_below": "They are those on the slab with its adsorbate, and any that ran out of memory. The references' had like inputs, and are left out with their warnings. The first steps were stopped after six on purpose, which the DFT code can call a failure.", "run_times": ["relaxations with a learned potential, and not DFT (66 atoms): 18 s on one shared H100.", "search for poses with the learned potential PET-MAD-S 1.6.0 and D3 (66 atoms): 279 s on 16 vCPUs (AMD EPYC).", "r²SCAN+rVV10 first steps from several poses in the DFT code, 4 runs (66 atoms): 236 to 1,353 s each on 8 vCPUs (AMD EPYC).", "r²SCAN+rVV10 relaxation, 3 runs (66 atoms): 368 to 1,018 s each on 8 vCPUs (AMD EPYC, Intel Xeon).", "r²SCAN+rVV10 forces at displaced structures, for vibrations, in the DFT code (66 atoms): 1,488 s on 8 vCPUs (Intel Xeon).", "run in the DFT code that needed more memory, 2 runs: 978 to 2,553 s each on 8 vCPUs (Intel Xeon).", "r²SCAN+rVV10 single point (66 atoms): 523 s on 16 vCPUs (AMD EPYC).", "r²SCAN+rVV10 single point, 3 runs (66 atoms): 776 to 1,969 s each on 8 vCPUs (AMD EPYC).", "rev-vdW-DF2 relaxation, 2 runs (66 atoms): 141 to 244 s each on 8 vCPUs (Intel Xeon).", "rev-vdW-DF2 single point, 2 runs (66 atoms): 64 to 217 s each on 8 vCPUs (Intel Xeon).", "vdW-DF2 relaxation, 2 runs (66 atoms): 165 to 195 s each on 8 vCPUs (AMD EPYC, Intel Xeon).", "vdW-DF2 single point, 2 runs (66 atoms): 47 to 120 s each on 8 vCPUs (AMD EPYC, Intel Xeon).", "RPBE relaxation, 2 runs (66 atoms): 96 to 141 s each on 8 vCPUs (Intel Xeon).", "RPBE single point, 2 runs (66 atoms): 36 to 40 s each on 8 vCPUs (AMD EPYC)."]}